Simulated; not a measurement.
{"material": "amorphous SiO₂/largely crystalline HfO₂ with an oxide layer of Pa, at 3.6×10¹⁴ cations/cm²", "family": "thinner and thicker dipole layers between amorphous silica and largely crystalline hafnia", "design": {"dopant": "Pa", "codopant": null, "share": 50, "cations": 4}, "added_cations_1e14_per_cm2": {"Pa": 3.63}, "method": "Learned potentials made this structure. NEP89 quenched the two films, and PET-MAD relaxed them, and then, with every mass set to 25 u, melted the middle of the stack at 5000 K, held it at 3200 K for 4.5 ps, cooled it to 1400 K in 9 ps and then to 100 K, and relaxed it. r²SCAN at 500 eV (PAW, Γ point, dipole correction) then relaxed it for up to 12 steps, towards 0.12 eV/Å. Atoms tagged 0 stayed where the potentials put them, and those tagged 2 moved as one body. The undoped stacks' and crystalline oxides' values were calculated beforehand in the DFT code, with the same PAW files. A threshold shift is the vacuum step of a blank, which is the same stack with a layer of HfO₂, less this stack's. The blank's layer has as many cations as this one. What HSE06 adds to the blank is taken from a blank with eight. No cell was tested for whether bonds still join the silica to the hafnia.", "check_against_measurements": "At this dose the method failed its check. With La, Al and Y, mean shifts from the blank were 0.165 V off, where predicting no shift gives 0.166, though the three came out in the measured order. From the stack with no layer, which wasn't the check's zero, they were 0.05 V off. The measured values were interpolated or scaled from other doses, and the other elements and quantities are unchecked at this one. No measured shift was compared for Pa.", "limits": "There is no silicon channel, gate metal or fixed charge, and the layer was put at the interface by hand. The potentials have no explicit long-range electrostatics. PET-MAD's energies favour large dipoles more than r²SCAN's do, so it probably exaggerates differences between layers. The slab's free faces can set its gap. The melt's height is fixed by an assumed volume for each oxide, which the added thickness mostly repeats.", "note": "This is one small glass. Its step scatters from glass to glass by 0.6 to 1.2 V, depending on the layer, so only the mean of many is a prediction. A state's shares are as the DFT code divides it among the atoms, and another division would give other shares.", "zero_of_the_shifts": "The blank only adds HfO₂ to HfO₂, which should shift nothing, yet its vacuum step lies 0.21 ± 0.05 V from that of the stack with no layer, for an unknown cause. So the zero of these shifts is unsure by about that much, and those from the blank were mostly more negative than the measured ones.", "threshold_shift_of_all_cells_V": {"mean": -0.233, "standard_error": 0.067, "cells": 126, "mean_from_the_stack_with_no_layer": -0.027}, "r2SCAN": {"vacuum_step_hafnia_less_silica_eV": -0.753, "slab_gap_eV": 2.3, "highest_filled_state_shares": {"O": 0.95, "Si": 0.0, "Hf": 0.05, "Pa": 0.0}, "lowest_empty_state_shares": {"O": 0.08, "Si": 0.0, "Hf": 0.0, "Pa": 0.91}, "threshold_shift_V": -0.862, "largest_force_left_eV_per_angstrom": 0.117, "dopants": {"Pa": {"effective_coordination_number": 5.21, "oxygen_bond_angstrom": 2.179, "share_of_its_oxygens_on_Si": 0.2, "share_of_its_oxygens_on_Hf": 0.8}}, "Si_O_Si_bridges": 43, "oxygens_on_one_Si": 10, "O_O_bonds": 0}, "structure_from_the_learned_potentials": {"cell_angstrom": [10.5, 10.5, 28.0], "elements": "O O Si O O O O Si O O O Si O O O Si O Si Si O O O O O O O Si O Si Si O O O Si O O Si O Si O Si O O O O Si O O Si O Si O O O O Si O O Si O O Si Si O O Si Si O Si Si O O O O Hf O O O O O O O O O Hf Hf O Hf Hf O O Hf O Hf O O O Hf O Hf Hf O O O O O O Hf Hf O O O Hf Hf O O Hf O Hf O O Hf O O O Hf O O O O Hf Hf O Hf O O O Hf O O O O Hf Hf O O O O O Pa O Pa O Pa Pa O O O", "tags": "10001001100001100100101100100110101011111001100111110011100001001111001122121112221222121112211211212121222122111212121122221221111222112111212111111111111111", "positions_angstrom": [[4.166, 9.888, 10.371], [10.329, 9.98, 5.367], [3.38, 1.358, 6.07], [6.757, 5.049, 8.264], [0.912, 9.634, 9.747], [6.169, 8.656, 5.567], [4.841, 9.188, 7.749], [2.038, 6.644, 13.347], [4.015, 4.975, 11.448], [3.032, 5.545, 5.142], [8.821, 7.913, 5.443], [7.364, 7.682, 6.11], [7.902, 3.769, 6.295], [6.391, 9.067, 9.746], [3.514, 1.791, 10.151], [0.332, 0.782, 6.185], [10.494, 8.426, 7.475], [4.495, 2.039, 8.875], [10.331, 9.633, 8.564], [9.469, 2.91, 8.291], [9.245, 4.578, 10.382], [4.723, 3.605, 8.891], [4.28, 7.344, 9.8], [6.192, 1.911, 8.838], [10.488, 4.592, 6.587], [1.016, 7.548, 5.176], [10.244, 3.639, 9.552], [3.54, 8.05, 5.804], [9.413, 3.357, 6.73], [4.2, 6.601, 11.297], [9.216, 4.909, 16.402], [0.295, 0.471, 7.789], [0.39, 2.608, 10.611], [10.304, 8.426, 5.845], [0.981, 2.352, 13.175], [1.853, 0.997, 5.75], [0.755, 9.913, 11.32], [4.454, 4.022, 14.292], [3.56, 0.592, 11.252], [7.786, 5.444, 12.385], [10.337, 2.1, 12.069], [9.912, 2.078, 5.863], [6.963, 6.157, 5.806], [6.871, 3.694, 10.659], [0.919, 4.619, 9.061], [3.625, 4.202, 5.908], [1.872, 6.428, 7.307], [0.284, 8.552, 11.98], [7.711, 8.325, 9.243], [2.15, 0.062, 11.81], [6.301, 3.64, 9.151], [10.092, 0.503, 11.813], [3.558, 1.579, 7.677], [3.666, 2.724, 5.218], [6.719, 3.491, 15.392], [4.852, 8.823, 9.364], [4.179, 1.476, 12.476], [4.324, 0.111, 5.603], [2.386, 6.914, 5.824], [5.187, 4.408, 6.275], [7.48, 7.823, 7.71], [2.79, 6.934, 16.089], [4.714, 9.126, 6.148], [2.556, 3.998, 7.131], [7.908, 7.172, 10.376], [7.306, 6.966, 11.912], [8.177, 4.156, 11.512], [0.659, 10.04, 14.44], [6.7, 4.818, 6.652], [1.29, 4.928, 7.543], [6.661, 5.657, 17.37], [8.871, 9.464, 9.216], [6.431, 5.8, 22.794], [1.181, 8.554, 21.033], [10.26, 6.498, 16.024], [1.172, 5.826, 20.842], [0.086, 7.061, 17.918], [5.207, 9.261, 16.38], [1.869, 5.033, 13.121], [4.685, 8.556, 21.022], [4.683, 0.581, 20.837], [6.431, 0.55, 22.789], [2.85, 7.223, 12.036], [2.928, 5.802, 22.788], [9.934, 9.674, 21.331], [8.179, 1.837, 22.426], [3.213, 4.564, 19.201], [8.18, 7.086, 22.424], [1.086, 1.706, 18.812], [2.951, 9.626, 19.138], [9.02, 7.95, 15.452], [4.681, 1.839, 22.42], [4.68, 3.305, 21.031], [4.466, 2.856, 18.814], [6.177, 4.115, 19.256], [9.931, 8.239, 22.858], [0.583, 7.069, 14.062], [8.391, 0.463, 18.645], [6.429, 8.241, 22.845], [4.648, 6.184, 18.677], [4.68, 7.091, 22.415], [7.993, 10.231, 16.745], [6.428, 2.991, 22.855], [2.914, 1.975, 19.49], [1.177, 3.302, 21.03], [9.928, 5.797, 22.794], [8.187, 8.551, 21.033], [9.785, 8.824, 13.665], [9.926, 4.421, 21.324], [9.927, 2.989, 22.851], [10.059, 9.761, 19.098], [9.906, 4.729, 19.202], [1.32, 5.295, 18.538], [2.927, 4.422, 21.324], [7.563, 2.152, 17.528], [2.934, 8.241, 22.845], [5.68, 5.261, 15.667], [9.934, 0.549, 22.803], [1.15, 1.122, 15.365], [4.213, 6.414, 16.659], [2.928, 2.99, 22.851], [2.934, 9.674, 21.32], [8.186, 0.575, 20.846], [4.682, 5.826, 20.838], [1.259, 0.389, 17.265], [1.179, 1.838, 22.423], [2.935, 0.55, 22.787], [4.604, 3.818, 17.006], [5.404, 7.904, 18.668], [6.549, 10.233, 19.185], [4.744, 2.283, 15.676], [6.431, 4.422, 21.325], [8.177, 3.298, 21.031], [1.178, 7.088, 22.422], [9.927, 2.101, 15.605], [4.689, 1.276, 17.488], [8.178, 5.825, 20.842], [1.335, 8.725, 18.311], [1.25, 3.399, 17.84], [2.933, 1.948, 14.96], [1.176, 0.579, 20.842], [9.591, 2.042, 18.976], [6.437, 9.674, 21.32], [4.828, 9.788, 18.289], [5.665, 7.003, 11.94], [7.963, 8.05, 12.898], [3.131, 6.944, 14.508], [8.884, 2.907, 12.372], [6.308, 6.942, 14.831], [8.162, 4.148, 18.109], [8.377, 10.307, 14.161], [6.929, 8.831, 15.381], [2.631, 6.974, 18.72], [3.14, 3.41, 12.756], [7.98, 1.647, 15.262], [2.111, 8.348, 16.494], [1.682, 5.74, 16.396], [6.06, 0.924, 14.933]]}, "structure_after_r2SCAN": {"cell_angstrom": [10.5, 10.5, 28.0], "elements": "O O Si O O O O Si O O O Si O O O Si O Si Si O O O O O O O Si O Si Si O O O Si O O Si O Si O Si O O O O Si O O Si O Si O O O O Si O O Si O O Si Si O O Si Si O Si Si O O O O Hf O O O O O O O O O Hf Hf O Hf Hf O O Hf O Hf O O O Hf O Hf Hf O O O O O O Hf Hf O O O Hf Hf O O Hf O Hf O O Hf O O O Hf O O O O Hf Hf O Hf O O O Hf O O O O Hf Hf O O O O O Pa O Pa O Pa Pa O O O", "tags": "10001001100001100100101100100110101011111001100111110011100001001111001122121112221222121112211211212121222122111212121122221221111222112111212111111111111111", "positions_angstrom": [[4.179, 9.777, 10.397], [10.329, 9.98, 5.367], [3.38, 1.358, 6.07], [6.757, 5.049, 8.264], [0.951, 9.616, 9.711], [6.169, 8.656, 5.567], [4.841, 9.188, 7.749], [2.137, 6.594, 13.324], [4.054, 4.895, 11.408], [3.032, 5.545, 5.142], [8.821, 7.913, 5.443], [7.364, 7.682, 6.11], [7.902, 3.769, 6.295], [6.407, 9.036, 9.748], [3.606, 1.716, 10.141], [0.332, 0.782, 6.185], [10.494, 8.426, 7.475], [4.531, 2.031, 8.848], [10.331, 9.633, 8.564], [9.469, 2.91, 8.291], [9.285, 4.556, 10.389], [4.723, 3.605, 8.891], [4.335, 7.261, 9.742], [6.223, 1.925, 8.762], [10.488, 4.592, 6.587], [1.016, 7.548, 5.176], [10.266, 3.62, 9.54], [3.54, 8.05, 5.804], [9.413, 3.357, 6.73], [4.241, 6.512, 11.238], [9.354, 4.903, 16.423], [0.295, 0.471, 7.789], [0.417, 2.56, 10.558], [10.304, 8.426, 5.845], [1.051, 2.315, 13.113], [1.853, 0.997, 5.75], [0.82, 9.878, 11.286], [4.549, 3.967, 14.238], [3.636, 0.524, 11.246], [7.811, 5.385, 12.374], [10.395, 2.056, 12.021], [9.912, 2.078, 5.863], [6.963, 6.157, 5.806], [6.911, 3.647, 10.628], [0.931, 4.614, 9.059], [3.625, 4.202, 5.908], [1.872, 6.428, 7.307], [0.362, 8.502, 11.927], [7.729, 8.301, 9.243], [2.198, 0.047, 11.788], [6.31, 3.631, 9.128], [10.148, 0.457, 11.785], [3.558, 1.579, 7.677], [3.666, 2.724, 5.218], [6.802, 3.369, 15.223], [4.876, 8.764, 9.35], [4.279, 1.391, 12.464], [4.324, 0.111, 5.603], [2.386, 6.914, 5.824], [5.187, 4.408, 6.275], [7.48, 7.823, 7.71], [2.957, 6.937, 16.038], [4.714, 9.126, 6.148], [2.556, 3.998, 7.131], [7.936, 7.121, 10.347], [7.337, 6.904, 11.88], [8.212, 4.102, 11.493], [0.698, 10.014, 14.412], [6.7, 4.818, 6.652], [1.29, 4.928, 7.543], [6.815, 5.535, 17.304], [8.885, 9.445, 9.237], [6.624, 5.878, 22.728], [1.374, 8.632, 20.967], [10.365, 6.491, 15.99], [1.366, 5.905, 20.776], [0.263, 7.115, 17.843], [5.376, 9.16, 16.336], [1.996, 4.97, 13.189], [4.878, 8.634, 20.955], [4.877, 0.659, 20.77], [6.624, 0.628, 22.723], [2.896, 7.142, 11.974], [3.122, 5.88, 22.721], [10.127, 9.752, 21.264], [8.372, 1.915, 22.36], [3.414, 4.578, 19.13], [8.373, 7.164, 22.357], [1.245, 1.726, 18.752], [3.147, 9.655, 19.074], [9.101, 7.908, 15.378], [4.874, 1.917, 22.354], [4.873, 3.383, 20.965], [4.661, 2.819, 18.783], [6.386, 4.095, 19.207], [10.124, 8.317, 22.792], [0.681, 7.032, 14.015], [8.555, 0.457, 18.542], [6.622, 8.32, 22.779], [4.86, 6.149, 18.604], [4.874, 7.169, 22.349], [8.153, 10.24, 16.645], [6.622, 3.07, 22.788], [3.068, 2.008, 19.408], [1.37, 3.38, 20.964], [10.121, 5.875, 22.728], [8.38, 8.629, 20.967], [9.874, 8.771, 13.613], [10.119, 4.499, 21.257], [10.121, 3.068, 22.785], [10.252, 9.846, 19.02], [10.107, 4.782, 19.151], [1.52, 5.314, 18.468], [3.12, 4.5, 21.257], [7.704, 2.157, 17.42], [3.127, 8.319, 22.778], [5.846, 5.178, 15.624], [10.127, 0.627, 22.736], [1.262, 1.106, 15.291], [4.355, 6.332, 16.589], [3.121, 3.069, 22.784], [3.127, 9.752, 21.253], [8.38, 0.654, 20.779], [4.875, 5.904, 20.772], [1.436, 0.432, 17.186], [1.372, 1.916, 22.356], [3.128, 0.628, 22.721], [4.755, 3.738, 16.95], [5.613, 7.865, 18.632], [6.736, 10.235, 19.118], [4.874, 2.207, 15.642], [6.624, 4.501, 21.259], [8.37, 3.376, 20.964], [1.371, 7.166, 22.356], [10.048, 2.071, 15.533], [4.845, 1.219, 17.449], [8.371, 5.904, 20.775], [1.537, 8.736, 18.256], [1.421, 3.422, 17.788], [3.054, 1.938, 14.871], [1.369, 0.657, 20.775], [9.712, 2.117, 18.863], [6.63, 9.752, 21.254], [5.019, 9.73, 18.235], [5.7, 6.928, 11.893], [7.989, 8.002, 12.859], [3.245, 6.965, 14.446], [8.938, 2.85, 12.339], [6.449, 6.875, 14.806], [8.391, 4.063, 18.151], [8.404, 10.218, 14.061], [7.013, 8.826, 15.194], [2.821, 6.987, 18.636], [3.227, 3.344, 12.793], [8.099, 1.592, 15.199], [2.357, 8.382, 16.459], [1.815, 5.773, 16.332], [6.193, 0.799, 14.95]]}, "run_times": ["melt and quench of 2 cells with the learned potential PET-MAD, 64 runs (158 atoms): 2,570 to 5,644 s each on 4 vCPUs (AMD EPYC, Intel Xeon).", "r²SCAN relaxation, 128 runs (158 atoms): 248 to 4,506 s each on 16 vCPUs (AMD EPYC, Intel Xeon).", "HSE06 single point, 4 runs (158 atoms): 393 to 903 s each on 16 vCPUs (AMD EPYC, Intel Xeon)."]}